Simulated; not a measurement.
{"formula": "CrAm2SbO7", "space_group": "Imma", "property": "electric field gradients and quadrupole couplings", "method": {"name": "r²SCAN+U (U = 1 eV on Cr)", "program": "dft", "known_error": "In our tests on 74 crystals, none a known magnet or with a U, 83 quadrupole couplings lay typically 10% from the measured ones, but small ones can be far off, and in four salts with nearly degenerate d orbitals Fe's Mössbauer splittings were mostly 1.6 to 3 times too large."}, "notes": ["The gradients are for atoms at rest. Vzz is the tensor's principal value of largest size. A coupling is the size of eQVzz/h, for the isotope's tabulated quadrupole moment Q (Stone, IAEA, INDC(NDS)-0833, 2021). A site's number counts its element's sites in the structure's order.", "Spin–orbit coupling is left out, which can move the gradients at and beside Am and Sb. In our tests it moved some heavy elements' by next to nothing, and Bi's in Bi₂Se₃ by over half.", "The gradients are those of the magnetic state, whose order, uneven filling of the orbitals or slight distortion can give a site a gradient or an asymmetry that the structure's symmetry forbids. Where it makes a site's atoms differ, the largest is given. An NQR line leaves out the hyperfine field of that order, which would split it.", "The remaining notes are on the crystal's structure and ground state.", "Nearly all the compounds of Am from which the hull is built are copies of like elements' compounds, so a missing competing phase is likelier than usual.", "A partly filled 5f shell has several states in r²SCAN, and a calculation can end in one that is up to 0.1 eV per atom above the lowest, with another gap and another ranking of the magnetic orders. In our tests against measurement, r²SCAN bound trivalent americium too weakly, by about 0.8 eV for each Am atom, and tetravalent by 0.4. So it can make americium divalent where it really isn't.", "The ground state's moments on americium are the spins alone, without the orbital moments that spin–orbit coupling brings. In trivalent americium, the usual kind, the orbital moment cancels the spin, so americium may really have no moment.", "r²SCAN puts the filled 5f levels of americium too high and the empty ones too low, so the real gap may be much wider than r²SCAN's, as it was by 1.5 to 2 eV in our tests of three dioxides.", "The ground state's two gaps alone don't show whether spin–orbit coupling has inverted the bands.", "r²SCAN+U can choose the wrong magnetic order, or give one to a crystal that really has none."], "caution": "Some of these results are doubtful; see the notes after them.", "values": {"sites": {"Cr": {"Vzz_1e21_V_per_m2": -2.75, "asymmetry": 0.85, "isotope": "53Cr", "quadrupole_coupling_size_MHz": 9.98, "highest_NQR_line_MHz": 5.56}, "Am1": {"Vzz_1e21_V_per_m2": null}, "Am2": {"Vzz_1e21_V_per_m2": null}, "Sb": {"Vzz_1e21_V_per_m2": 11.9, "asymmetry": 0.3, "Vzz_axis": "at 85° to its shortest bond (to O)", "isotope": "121Sb", "quadrupole_coupling_size_MHz": 156, "highest_NQR_line_MHz": 45.9}, "O1": {"Vzz_1e21_V_per_m2": -3.6, "asymmetry": 0.42, "isotope": "17O", "quadrupole_coupling_size_MHz": 2.23, "highest_NQR_line_MHz": 0.646}, "O2": {"Vzz_1e21_V_per_m2": -7.05, "asymmetry": 0.99, "isotope": "17O", "quadrupole_coupling_size_MHz": 4.37, "highest_NQR_line_MHz": 1.16}, "O3": {"Vzz_1e21_V_per_m2": 0.28, "asymmetry": 0.97, "isotope": "17O", "quadrupole_coupling_size_MHz": 0.174, "highest_NQR_line_MHz": 0.046}, "O4": {"Vzz_1e21_V_per_m2": 7.56, "asymmetry": 0.64, "isotope": "17O", "quadrupole_coupling_size_MHz": 4.68, "highest_NQR_line_MHz": 1.31}}}, "structure": {"cell": {"a": 7.322, "b": 7.381, "c": 10.323}, "sites": [["Cr", "4c", 0.25, 0.25, 0.25], ["Am", "4a", 0, 0, 0], ["Am", "4d", 0.25, 0.25, 0.75], ["Sb", "4b", 0, 0, 0.5], ["O", "4e", 0, 0.25, 0.1636], ["O", "4e", 0, 0.25, 0.5769], ["O", "4e", 0, 0.25, 0.8723], ["O", "16j", 0.1998, 0.0437, 0.3748]], "relaxed_in": "r²SCAN+U (U = 1 eV on Cr)", "starting_structure": "a guess, made by putting other elements into another crystal's structure, with its cell estimated from like compounds, by learned potentials and a fit to DFT's volumes"}, "ground_state": {"method": "r²SCAN+U", "program": "dft", "energy_above_hull_meV_per_atom": 0, "magnetic_order": "ferrimagnetic"}, "notes_on_the_results": {"notes": ["In 10²¹ V/m², Vzz comes out as −35.9 (asymmetry 0.44) at Am1 and −36.1 (asymmetry 0.25) at Am2. That isn't given as a value, since the f shell may be partly filled, and this calculation can't be relied on for which of its orbitals are filled.", "By Löwdin's projections, Sb's p orbital along the axis of Vzz holds 0.57 electrons, and the two across it 0.58 each on average. These counts move charge from anions to cations, so they compare only between sites with like neighbours, and to about 0.03 electron. In our tests an imbalance of under 0.2 electron followed the gradient poorly.", "Where the asymmetry is near 1, Vzz's sign and axis say little.", "The remaining notes are on the crystal's structure and ground state.", "The electrons with a U may settle in several states, and this is the lowest that a search found in this cell."]}, "run_times": {"this_property": ["r²SCAN+U single point with electric field gradients (22 atoms, 5×5×5 k-mesh, spin-polarised): 39 s on 16 vCPUs (Intel Xeon).", "r²SCAN+U single point (22 atoms, 5×5×5 k-mesh, spin-polarised): 80 s on 16 vCPUs (Intel Xeon).", "Together these used 32 vCPU-minutes."]}}